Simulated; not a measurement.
{"formula": "C11H8Cl2N2O2", "space_group": "P-1", "property": "electric field gradients and quadrupole couplings", "method": {"name": "r²SCAN+rVV10", "program": "dft", "known_error": "In our tests on 74 crystals, 83 quadrupole couplings of various elements lay typically 10% from the measured ones, and within 25% four times in five, though small ones can be far off."}, "notes": ["The gradients are for atoms at rest. Vzz is the tensor's principal value of largest size. A coupling is the size of eQVzz/h, for the isotope's tabulated quadrupole moment Q (Stone, IAEA, INDC(NDS)-0833, 2021). A site's number counts its element's sites in the structure's order.", "Our tests had no ²H, and no ¹⁴N in a molecule. Where water or a CH₃, NH₃ or NH₄ group turns, a measured coupling is an average, and can be far smaller.", "The remaining notes are on the crystal's structure and ground state.", "In a crystal of molecules, the gap in r²SCAN+rVV10 was typically 35 to 45% narrower than by G₀W₀ in our tests."], "caution": "Some of these results are doubtful; see the notes after them.", "values": {"sites": {"C1": {"Vzz_1e21_V_per_m2": 2.14, "asymmetry": 0.27}, "C2": {"Vzz_1e21_V_per_m2": -2.96, "asymmetry": 0.48}, "C3": {"Vzz_1e21_V_per_m2": 3.22, "asymmetry": 0.79}, "C4": {"Vzz_1e21_V_per_m2": 3.25, "asymmetry": 0.98}, "C5": {"Vzz_1e21_V_per_m2": 3.77, "asymmetry": 0.77}, "C6": {"Vzz_1e21_V_per_m2": 4.2, "asymmetry": 0.35}, "C7": {"Vzz_1e21_V_per_m2": 1.94, "asymmetry": 0.28}, "C8": {"Vzz_1e21_V_per_m2": 2.44, "asymmetry": 0.19}, "C9": {"Vzz_1e21_V_per_m2": 2.52, "asymmetry": 0.75}, "C10": {"Vzz_1e21_V_per_m2": -3.12, "asymmetry": 0.06}, "C11": {"Vzz_1e21_V_per_m2": 1.84, "asymmetry": 0.3}, "H1": {"Vzz_1e21_V_per_m2": 2.85, "asymmetry": 0.05, "isotope": "2H", "quadrupole_coupling_size_MHz": 0.197, "highest_NQR_line_MHz": 0.15}, "H2": {"Vzz_1e21_V_per_m2": 2.86, "asymmetry": 0.07, "isotope": "2H", "quadrupole_coupling_size_MHz": 0.198, "highest_NQR_line_MHz": 0.152}, "H3": {"Vzz_1e21_V_per_m2": 2.7, "asymmetry": 0.09, "isotope": "2H", "quadrupole_coupling_size_MHz": 0.187, "highest_NQR_line_MHz": 0.144}, "H4": {"Vzz_1e21_V_per_m2": 2.79, "asymmetry": 0.07, "isotope": "2H", "quadrupole_coupling_size_MHz": 0.193, "highest_NQR_line_MHz": 0.148}, "H5": {"Vzz_1e21_V_per_m2": 3.01, "asymmetry": 0.06, "isotope": "2H", "quadrupole_coupling_size_MHz": 0.208, "highest_NQR_line_MHz": 0.159}, "H6": {"Vzz_1e21_V_per_m2": 2.88, "asymmetry": 0.1, "isotope": "2H", "quadrupole_coupling_size_MHz": 0.199, "highest_NQR_line_MHz": 0.154}, "H7": {"Vzz_1e21_V_per_m2": 2.85, "asymmetry": 0.08, "isotope": "2H", "quadrupole_coupling_size_MHz": 0.197, "highest_NQR_line_MHz": 0.152}, "H8": {"Vzz_1e21_V_per_m2": 2.54, "asymmetry": 0.09, "isotope": "2H", "quadrupole_coupling_size_MHz": 0.176, "highest_NQR_line_MHz": 0.136}, "O1": {"Vzz_1e21_V_per_m2": -15.8, "asymmetry": 0.06, "isotope": "17O", "quadrupole_coupling_size_MHz": 9.8, "highest_NQR_line_MHz": 2.94}, "O2": {"Vzz_1e21_V_per_m2": 18.0, "asymmetry": 0.69, "isotope": "17O", "quadrupole_coupling_size_MHz": 11.2, "highest_NQR_line_MHz": 3.11}, "N1": {"Vzz_1e21_V_per_m2": -6.29, "asymmetry": 0.51, "isotope": "14N", "quadrupole_coupling_size_MHz": 3.11, "highest_NQR_line_MHz": 2.72}, "N2": {"Vzz_1e21_V_per_m2": -8.97, "asymmetry": 0.87, "isotope": "14N", "quadrupole_coupling_size_MHz": 4.43, "highest_NQR_line_MHz": 4.29}, "Cl1": {"Vzz_1e21_V_per_m2": 35.1, "asymmetry": 0.09, "Vzz_axis": "towards a neighbouring C", "isotope": "35Cl", "quadrupole_coupling_size_MHz": 69.4, "highest_NQR_line_MHz": 34.7}, "Cl2": {"Vzz_1e21_V_per_m2": 35.7, "asymmetry": 0.13, "Vzz_axis": "towards a neighbouring C", "isotope": "35Cl", "quadrupole_coupling_size_MHz": 70.6, "highest_NQR_line_MHz": 35.4}}}, "structure": {"cell": {"a": 4.064, "b": 10.158, "c": 13.163, "alpha": 88.31, "beta": 85.98, "gamma": 87.82}, "sites": [["C", "2i", 0.0726, 0.1677, 0.048], ["C", "2i", 0.0868, 0.8348, 0.7706], ["C", "2i", 0.0876, 0.1106, 0.1444], ["C", "2i", 0.1204, 0.7179, 0.9632], ["C", "2i", 0.1946, 0.7433, 0.5464], ["C", "2i", 0.2742, 0.8692, 0.5965], ["C", "2i", 0.2843, 0.7216, 0.7846], ["C", "2i", 0.3003, 0.6625, 0.8808], ["C", "2i", 0.2786, 0.2411, 0.6703], ["C", "2i", 0.388, 0.6084, 0.399], ["C", "2i", 0.3957, 0.3691, 0.6834], ["H", "2i", 0.1026, 0.1869, 0.7188], ["H", "2i", 0.2103, 0.1236, 0.9836], ["H", "2i", 0.257, 0.9525, 0.5429], ["H", "2i", 0.2361, 0.5264, 0.422], ["H", "2i", 0.3268, 0.4346, 0.7448], ["H", "2i", 0.4303, 0.679, 0.721], ["H", "2i", 0.4553, 0.575, 0.892], ["H", "2i", 0.5291, 0.8629, 0.6189], ["O", "2i", 0.0107, 0.3326, 0.4196], ["O", "2i", 0.0489, 0.8987, 0.68], ["N", "2i", 0.384, 0.7192, 0.4562], ["N", "2i", 0.4096, 0.1879, 0.586], ["Cl", "2i", 0.1408, 0.6445, 0.0837], ["Cl", "2i", 0.3189, 0.9661, 0.1607]], "relaxed_in": "r²SCAN+rVV10", "starting_structure": "a measured one from the Crystallography Open Database"}, "ground_state": {"method": "r²SCAN+rVV10", "program": "dft", "energy_above_hull_meV_per_atom": 370, "magnetic_order": "none"}, "notes_on_the_results": {"notes": ["By Löwdin's projections, Cl1's p orbital along the axis of Vzz holds 1.28 electrons, and the two across it 1.94 each on average; Cl2's p orbital along the axis of Vzz holds 1.27 electrons, and the two across it 1.93 each on average. These counts move charge from anions to cations, so they compare only between sites with like neighbours, and to about 0.03 electron. In our tests such counts followed large changes of a gradient, but not always those of about 10%.", "Where the asymmetry is near 1, Vzz's sign and axis say little.", "The remaining notes are on the crystal's structure and ground state.", "Its volume ends 7% smaller than in the measured structure from which it began. The calculation leaves out thermal and zero-point expansion."]}, "run_times": {"this_property": ["r²SCAN+rVV10 single point with electric field gradients (50 atoms, 80 k-points): 14 s on 16 vCPUs (AMD EPYC).", "r²SCAN+rVV10 single point (50 atoms, 80 k-points): 22 s on 16 vCPUs (AMD EPYC).", "Together these used 9.6 vCPU-minutes."]}}